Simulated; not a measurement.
{"formula": "ScInS2", "space_group": "P6_3/mmc", "property": "elastic stiffness", "method": {"name": "r²SCAN, from the stresses under strains of about 1% with the atoms relaxed, at 0 K", "program": "dft", "known_error": "In our tests of r²SCAN on semiconductors and insulators without moments, the bulk modulus was typically 6% from the measured one (167 crystals), and the shear modulus 4%, mostly too high (57)."}, "notes": ["The constants are the independent ones, in Voigt's notation, with x along a and y in the plane of a and b.", "The first three moduli are a polycrystal's, as Hill's means of Reuss's and Voigt's bounds, and they give the sound speeds and the Debye temperature. The hydrostatic bulk modulus is a single crystal's, in the limit of zero pressure. The minimum conductivity is Cahill's estimate of what vibrations alone would carry in the same solid fully disordered, at high temperature, and isn't the crystal's.", "An elastically stable crystal can still have unstable vibrations."], "values": {"bulk_modulus_GPa": 52.1, "shear_modulus_GPa": 30.5, "young_modulus_GPa": 76.6, "poisson_ratio": 0.25, "elastically_stable": true, "elastic_constants_GPa": {"C11": 95.8, "C12": 29.2, "C13": 27.3, "C33": 110, "C44": 24.6}, "density_g_per_cm3": 4.13, "hydrostatic_bulk_modulus_GPa": 52.0, "bulk_modulus_bounds_GPa": [52.0, 52.1], "shear_modulus_bounds_GPa": [30.0, 31.0], "universal_anisotropy_index": 0.18, "bulk_over_shear_modulus": 1.71, "young_moduli_along_x_y_z_GPa": [83.4, 83.4, 98.1], "linear_compressibilities_along_x_y_z_per_TPa": [6.75, 6.75, 5.74], "longitudinal_sound_speed_km_per_s": 4.74, "transverse_sound_speed_km_per_s": 2.72, "mean_sound_speed_km_per_s": 3.02, "debye_temperature_K": 318, "minimum_lattice_thermal_conductivity_W_per_m_K": 0.71}, "structure": {"cell": {"a": 3.738, "c": 14.89}, "sites": [["Sc", "2a", 0, 0, 0], ["In", "2c", "1/3", "2/3", 0.25], ["S", "4f", "1/3", "2/3", 0.5967]], "relaxed_in": "r²SCAN", "starting_structure": "a calculated one, made by putting other elements into a structure from the Materials Project or the Crystallography Open Database and relaxing it with the learned potential PET-OMat"}, "ground_state": {"method": "r²SCAN", "program": "dft", "energy_above_hull_meV_per_atom": 42, "magnetic_order": "none"}, "notes_on_the_results": {"notes": ["The remaining notes are on the crystal's structure and ground state.", "At its size, the gap in r²SCAN is typically 20 to 40% too narrow, by our tests, and can be under half the real one."]}, "run_times": {"this_property": ["r²SCAN relaxation in a fixed cell for the elastic constants, 4 runs (8 atoms, 363 k-points): from 8 s (1 step) to 37 s (3 steps) on 4 vCPUs (Intel Xeon), summing to 82 s.", "r²SCAN relaxation in a fixed cell for the elastic constants (8 atoms, 363 k-points, 3 steps): 10 s on 16 vCPUs (AMD EPYC).", "Together these used 8.1 vCPU-minutes."]}}